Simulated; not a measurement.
{"formula": "TiTaFeIr", "space_group": "F-43m", "property": "magnetic ground state among collinear orders", "method": {"name": "r²SCAN", "program": "dft", "known_error": "On metals of V to Ni other than oxides and halides in our tests, it told rightly whether a magnet has a net moment or is an antiferromagnet in 82 of 96, made strong magnets' net moments 14% too large on average, and gave moments to 13 of 22 that have no magnetic order. Its competing phases and elements may have used any of our builds. Put on one zero, their energies agreed within 0.13 meV per atom in nine of ten, but about one magnetic run in fifty ended in another state."}, "notes": ["The moments are spins alone, and a site's is that within a sphere whose radius is about 0.4 of its atom's shortest bond.", "The values with spin–orbit coupling rest on a further run, with no atom moved and the spins started along c. All the others leave it out.", "The polarisation is averaged over about 0.1 eV.", "Moments that are too large can reverse the polarisation's sign, as they do in iron.", "r²SCAN puts the magnetic metals Cr, Fe and Co too low in energy beside many of their compounds, so one that has been made can seem unstable, most of all where that element is among its competing phases.", "In our tests r²SCAN made most magnetic metals' net moments too large, a few by over half. A weak moment can be several times too large, and even a large one may not be real."], "caution": "Some of these results are doubtful; see the notes after them.", "values": {"magnetic_order": "ferromagnetic", "kind_of_order_is_decided_in_this_method": true, "net_moment_μB_per_formula_unit": 1.66, "magnetisation_T": 0.32, "site_moments_μB": {"Ti": -0.2, "Ta": -0.13, "Fe": 2.08, "Ir": 0.19}, "spin_polarisation_at_fermi_level_percent": 60, "with_spin_orbit": {"sizes_of_spin_moments_μB": {"Ti": 0.21, "Fe": 2.09, "Ir": 0.18}, "net_spin_moment_μB_per_formula_unit": 1.64}, "without_it_on_the_same_k_points": {"sizes_of_spin_moments_μB": {"Ti": 0.21, "Fe": 2.08, "Ir": 0.19}, "net_spin_moment_μB_per_formula_unit": 1.64}, "list_of_orders": [{"order": "parallel spins", "energy_meV_per_magnetic_atom": 0}, {"order": "spins opposed in 1/4 of the Fe–Fe pairs at 4.38 Å and half at 6.20 Å", "energy_meV_per_magnetic_atom": 26}, {"order": "spins opposed in 2/3 of the Fe–Fe pairs at 4.38 Å and none at 6.20 Å", "energy_meV_per_magnetic_atom": 28}, {"order": "spins opposed in 2/3 of the Fe–Fe pairs at 4.38 Å and 1/3 at 6.20 Å", "energy_meV_per_magnetic_atom": 29}]}, "structure": {"cell": {"a": 6.199}, "sites": [["Ti", "4a", 0, 0, 0], ["Ta", "4b", 0.5, 0.5, 0.5], ["Fe", "4c", 0.25, 0.25, 0.25], ["Ir", "4d", 0.75, 0.75, 0.75]], "relaxed_in": "r²SCAN", "starting_structure": "a calculated one from the Alexandria database"}, "ground_state": {"method": "r²SCAN", "program": "dft", "energy_above_hull_meV_per_atom": 75}, "notes_on_the_results": {"notes": ["By their coarse meshes of k-points, the list's energies can be several meV off.", "This is the lowest state found from nine collinear starts. The list's distances and energies, per Fe, are from rougher runs with fewer k-points, on the structure relaxed from parallel spins. With the two compared states relaxed and with the full k-points, the best other state of short period (spins opposed in 2/3 of the pairs at 4.38 Å and none at 6.20 Å) lies 30 meV per Fe higher. An order that turns over less often, as with two layers up and two down, or unevenly, as with one spin in four, lies closer to parallel spins, at +26 meV per Fe in the rougher runs, but isn't counted as the best other state. The list leaves out further states, from +34 up."]}}